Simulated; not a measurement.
{"formula": "NbSeCl3", "space_group": "P2/c", "property": "Seebeck coefficient against doping and temperature", "of": {"carriers": "electrons"}, "method": {"name": "Boltzmann equation at a constant relaxation time, on HSE06's bands with spin–orbit coupling, as our own script fitted them to its levels and r²SCAN's", "program": "The DFT code and BoltzTraP2 26.3.1", "known_error": "In our only tests with gaps over 1 eV in r²SCAN, on three oxides and TiCoSb, whose gaps reach 2.2 eV, it fell short of all 14 measured coefficients, typically by a third. Our checks add no k-points between the lines that a note describes, so a value can occasionally be off by several times what they show, above all where many bands cross near an edge, as in a supercell."}, "notes": ["Each mass is that of one parabolic band with as many electrons and the same conductivity or Seebeck coefficient.", "The values without an axis are for grains of all orientations side by side. In so low a symmetry the axes are the conductivity's principal ones, which are found anew at each doping and temperature.", "While one sign of carrier conducts, the coefficient depends on how the relaxation time changes with energy, and not on its length. The second set of values has scattering in proportion to the density of states, which in doped crystals missed measurements by more, nearly always falling short, and sometimes had the wrong sign.", "The highest power factor is sought among the dopings of 10¹⁷ to 10²¹ per cm³ that give the coefficient the carriers' own sign, and leave the Fermi level within 0.5 eV of the gap.", "Doping only moves the Fermi level in the static crystal's bands, which is crude at 10²¹ per cm³. Phonon drag and polarons are left out, and whether the crystal can be so doped or so heated isn't calculated."], "caution": "The crystal's structure or ground state is in some doubt; see the notes after the results.", "structure": {"cell": {"a": 6.255, "b": 6.715, "c": 11.932, "beta": 98.67}, "sites": [["Nb", "4g", 0.0732, 0.145, 0.1459], ["Se", "4g", 0.1719, 0.429, 0.3016], ["Cl", "4g", 0.1563, 0.1793, 0.5446], ["Cl", "4g", 0.2508, 0.0507, 0.8046], ["Cl", "4g", 0.3612, 0.2905, 0.0673]], "relaxed_in": "r²SCAN+rVV10", "starting_structure": "a measured one from the Crystallography Open Database"}, "values": {"net_doping_per_cm3": [1e+18, 1e+19, 1e+20, 1e+21], "seebeck_coefficient_microvolt_per_K": {"300 K": [-584, -387, -201, -62], "600 K": [-677, -479, -283, -102], "900 K": [-723, -524, -327, -136]}, "seebeck_coefficient_with_scattering_by_density_of_states_microvolt_per_K": {"300 K": [-518, -321, -135, -14], "600 K": [-611, -413, -218, -46], "900 K": [-665, -467, -270, -83]}, "seebeck_coefficient_by_axis_microvolt_per_K": {"best conducting": {"300 K": [-592, -395, -210, -71], "600 K": [-686, -487, -292, -107], "900 K": [-725, -527, -329, -134]}, "second": {"300 K": [-575, -378, -190, -34], "600 K": [-659, -461, -265, -84], "900 K": [-713, -515, -318, -134]}, "third": {"300 K": [-558, -360, -169, -21], "600 K": [-646, -448, -254, -95], "900 K": [-721, -523, -327, -161]}}, "conductivity_over_relaxation_time_1e18_per_ohm_m_s": {"300 K": [0.015, 0.15, 1.4, 9.7], "600 K": [0.011, 0.11, 1.0, 7.4], "900 K": [0.0073, 0.073, 0.71, 5.6]}, "conductivity_over_relaxation_time_by_axis_1e18_per_ohm_m_s": {"best conducting": {"300 K": [0.031, 0.3, 2.9, 23], "600 K": [0.023, 0.23, 2.2, 17], "900 K": [0.016, 0.16, 1.6, 13]}, "second": {"300 K": [0.0094, 0.094, 0.87, 4.8], "600 K": [0.0058, 0.058, 0.55, 3.5], "900 K": [0.0038, 0.037, 0.36, 2.6]}, "third": {"300 K": [0.0056, 0.055, 0.49, 1.9], "600 K": [0.003, 0.03, 0.27, 1.5], "900 K": [0.0019, 0.019, 0.18, 1.3]}}, "undoped_seebeck_coefficient_microvolt_per_K": {"900 K": null}, "undoped_seebeck_coefficient_with_scattering_by_density_of_states_microvolt_per_K": {"900 K": -55}, "undoped_seebeck_coefficient_by_axis_microvolt_per_K": {"best conducting": {"900 K": -342}, "second": {"900 K": 231}, "third": {"900 K": 388}}, "undoped_conductivity_over_relaxation_time_1e18_per_ohm_m_s": {"900 K": 7.1e-05}, "undoped_conductivity_over_relaxation_time_by_axis_1e18_per_ohm_m_s": {"best conducting": {"900 K": 0.00013}, "second": {"900 K": 5e-05}, "third": {"900 K": 3e-05}}, "undoped_carriers_of_each_sign_per_cm3": {"900 K": 5300000000000000.0}, "fermi_level_above_the_conduction_band_bottom_eV": {"300 K": [-0.11, -0.05, 0.02, 0.13], "600 K": [-0.29, -0.17, -0.05, 0.11], "900 K": [-0.5, -0.32, -0.14, 0.06]}, "conductivity_mass_in_electron_masses": {"300 K": [1.9, 1.9, 2.0, 2.9], "600 K": [2.7, 2.7, 2.8, 3.8], "900 K": [3.9, 3.9, 4.0, 5.1]}, "seebeck_mass_in_electron_masses": {"300 K": [2.0, 2.0, 2.1, 2.1], "600 K": [2.1, 2.1, 2.1, 1.9], "900 K": [2.0, 2.0, 2.0, 1.8]}, "highest_power_factor_over_relaxation_time_1e10_W_per_m_K2_s": {"300 K": 6.3, "600 K": 11, "900 K": 12}, "doping_at_that_power_factor_per_cm3": {"300 K": 2e+20, "600 K": 4e+20, "900 K": 5e+20}, "seebeck_coefficient_at_that_power_factor_microvolt_per_K": {"300 K": -143, "600 K": -181, "900 K": -192}, "gap_of_these_bands_eV": 1.81}, "ground_state": {"method": "r²SCAN+rVV10", "program": "dft", "energy_above_hull_meV_per_atom": 0, "magnetic_order": "none"}, "notes_on_the_results": {"notes": ["The bands are r²SCAN's, corrected by a fit to HSE06's own levels at 36 k-points. Near the edges the fit misses a point that is left out of it by about 2 meV, on average.", "The bands have a gap of 1.81 eV, against a gap of 1.03 eV in r²SCAN with spin–orbit coupling.", "Within 0.3 eV of their bottom, the conduction bands have minima at the zone-boundary point k = (0.5, 0.5, 0) (one valley), at Γ (one valley, 0.26 eV higher) and at Γ (one valley, 0.29 eV higher). Here k is in the reciprocal axes of the conventional cell. Valleys with a barrier of under 15 meV between them count as one. Where two bands cross, the interpolation can make the crossing look like a valley.", "The sums count the calculated bands' states within 1.2 eV of the band edges, with BoltzTraP2's limit on the Fermi function's argument (fd._FD_XMAX) set to 60. For the second set, our script finds the mean squared velocity at each energy in bins of 0.005 meV, on up to eight randomly shifted k-meshes.", "BoltzTraP2 interpolated the bands from 341 k-points that symmetry leaves distinct, and misses further points near the edges by about 1 meV. The crystal's lattice planes lie up to 11.8 Å apart, so each k-point near a band edge was put on a line of 12 across the zone, at right angles to those planes. As a check, the sums were repeated with lines of half as many, and with a Fourier series that is smoother from one line to the next, each time with other random shifts. That changes the given tables of Seebeck coefficients and conductivities by 5% or less, with a coefficient's size taken as at least 86 μV/K and at most 500. Any that it changes by over 5%, or doesn't give, is null, as is an axis's coefficient wherever its conductivity is. So is any mass or power factor that rests on one, or itself changes by over 10%, or whose best doping isn't settled.", "The undoped values hang on the gap, and the coefficient above all on the assumption that electrons and holes have the same relaxation time. At 900 K they hold only for a perfect crystal, since a real one's defects can outnumber so few carriers. At 300 and 600 K so few carriers cross the gap that they aren't given.", "The remaining notes are on the crystal's structure and ground state.", "At its size, the gap in r²SCAN+rVV10 is typically 20 to 40% too narrow, by our tests, and can be under half the real one."]}, "run_times": {"this_property": ["r²SCAN single point (20 atoms, 24 k-points): 12 s on 4 vCPUs (AMD EPYC).", "r²SCAN single point (20 atoms, 90 k-points): 11 s on 16 vCPUs (AMD EPYC).", "r²SCAN single point with band energies, 2 runs (20 atoms, 24 k-points): 15 s (bands at 33 k-points) and 19 s (bands at 76 k-points) on 16 vCPUs (AMD EPYC).", "r²SCAN single point with band energies (20 atoms, 24 k-points, bands at 8 k-points): 16 s on 4 vCPUs (AMD EPYC).", "r²SCAN+SOC single point with band energies, 4 runs (20 atoms, 24 k-points): from 22 s (bands at 6 k-points) to 2.6 min (bands at 73 k-points) on 16 vCPUs, summing to 5.9 min.", "Gaussian-process model of a hybrid's correction to the bands, 3 runs: 1 s each on 4 vCPUs (AMD EPYC), summing to 3 s.", "HSE06+SOC single point with band energies, 5 runs (20 atoms, 12 k-points, bands at 6 k-points, light settings): 77 s to 2.8 min each on 32 vCPUs, summing to 12 min.", "r²SCAN+SOC single point with band energies, 3 runs (20 atoms, 24 k-points): from 2.5 min (bands at 70 k-points) to 3.9 min (bands at 71 k-points) on 16 vCPUs (Intel Xeon), summing to 8.9 min.", "BoltzTraP2, band interpolation and Boltzmann transport, 3 runs (20 atoms, 11 bands): from 9 s to 12 s (both of those: 341 irreducible k-points) on 4 vCPUs (AMD EPYC), summing to 31 s.", "BoltzTraP2, band interpolation and search for valleys (20 atoms, 11 bands, 136 irreducible k-points): 4 s on 4 vCPUs (AMD EPYC).", "Together these used 10 vCPU-hours."]}}